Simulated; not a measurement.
{"formula": "PSeCl9", "space_group": "Ima2", "property": "Bader charges", "method": {"name": "r²SCAN+rVV10, with Bader's analysis of the density", "program": "our DFT code", "known_error": "In our tests on over 100 crystals, our DFT code's and VASP's mean charges of an element differed by 0.01 e in the median, and by about 0.3 e at most, in perchlorates, where our DFT code's match a calculation with all the electrons."}, "notes": ["Sites are numbered by element in the order of the structure's list, and are given only where an element's atoms differ by 0.05 e or more.", "A Bader charge is not an oxidation state: in a salt it's usually smaller, and in an alloy it also counts how the atoms share the space.", "Our own script averages the atoms' charges, and gives any maximum of the density on a bond between two like atoms of a non-metal or metalloid to those atoms.", "The remaining notes are on the crystal's structure and ground state.", "The gap of a halide in r²SCAN+rVV10 is typically 25 to 35% too narrow, by our tests."], "structure": {"cell": {"a": 16.603, "b": 11.832, "c": 11.589}, "sites": [["P", "8c", 0.0099, 0.2241, 0], ["Se", "4b", 0.25, 0.0351, 0.2933], ["Se", "4b", 0.25, 0.601, 0.2169], ["Cl", "4b", 0.25, 0.0901, 0.7258], ["Cl", "4b", 0.25, 0.1201, 0.1134], ["Cl", "4b", 0.25, 0.1943, 0.3962], ["Cl", "4b", 0.25, 0.5802, 0.9769], ["Cl", "4b", 0.25, 0.6228, 0.4057], ["Cl", "4b", 0.25, 0.6738, 0.6861], ["Cl", "8c", 0.0533, 0.628, 0.6024], ["Cl", "8c", 0.062, 0.6801, 0.9117], ["Cl", "8c", 0.0732, 0.1267, 0.8974], ["Cl", "8c", 0.0831, 0.1813, 0.5894], ["Cl", "8c", 0.1055, 0.0446, 0.2903], ["Cl", "8c", 0.1051, 0.5952, 0.2128]], "relaxed_in": "r²SCAN+rVV10", "starting_structure": "a calculated one from the Materials Project"}, "values": {"mean_charges_e": {"P": 2.95, "Se": 1.3, "Cl": -0.47}, "charges_of_unlike_sites_e": {"Cl1": -0.34, "Cl2": -0.4, "Cl3": -0.32, "Cl4": -0.49, "Cl5": -0.28, "Cl6": -0.51, "Cl7": -0.54, "Cl8": -0.53, "Cl9": -0.54, "Cl10": -0.53, "Cl11": -0.46, "Cl12": -0.48}, "mean_basin_volumes_Å3": {"P": 5.9, "Se": 14.1, "Cl": 29.3}}, "ground_state": {"method": "r²SCAN+rVV10", "program": "our DFT code", "energy_above_hull_meV_per_atom": 0, "magnetic_order": "none"}, "run_times": {"this_property": ["Our DFT code, r²SCAN+rVV10 single point with Bader charges (44 atoms, 48 k-points): 60 s on 16 vCPUs (Intel Xeon)."]}}